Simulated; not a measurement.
{"film": "organosilicate glass (SiCOH) with one methyl group to three Si", "guest": "Ti", "method": "Plane-wave PAW DFT in our DFT code, at Γ, in fixed periodic cells with one added atom of the guest. Many starts were proposed by a learned potential, and r²SCAN found every structure here, with a cutoff of 330 eV, coarse grids and a held total spin. Energies are single points at those structures, with a free spin and the program's search for lower electronic states, in r²SCAN, r²SCAN+rVV10 and PBEsol at 570 eV, and in HSE06 and DD-PBE0 at 510 eV. (The cutoffs are smooth, and the program's warnings quote their upper ends, 10% higher.) Another method may prefer another site, spin or path than r²SCAN's. DD-PBE0 is PBE0 with 1/ε∞ of exact exchange, here 0.48. A full shell with a wide gap was tested for a magnetic state only in r²SCAN. There is no spin–orbit coupling, and no thermal or zero-point term. A cell's highest filled and lowest empty Kohn–Sham levels are given where they lie at the guest, shifted for its images, which can put them outside the gap.", "cells": "The film is modelled by 5 periodic cells, with no surface, which were chosen from 12 for a low energy and a wide gap. Each was built from chosen groups, with no dangling bond, by Wooten, Winer and Weaire's bond switching on our own rough springs, at a chosen 1.72 g/cm³, so its chemistry is assumed, and a deposited film has more defects. The learned potential PET-MAD-S 1.6 then relaxed each, with or without a brief anneal, and kept whichever of 60 or more local disturbances lowered it, and r²SCAN+rVV10 relaxed it to zero stress. This record uses 3 of them.", "check_against_measurements": "We found no measured energy of solution or charge level to check these against. Ten ions' bonds in silica, two silicate glasses and As₂Se₃ were a mean of 3.7% from those in X-ray absorption, and mostly too long, which missed our mark of 3%. The measured ions have compensating charges nearby, which these lack, and six are in a glass of another composition.", "known_errors": "Cells scatter by a median 0.14 eV, and in 10 trials another seed's first search moved the stablest energy by a mean of 0.15 eV (each about 6% of a typical one), and at worst by 0.65 eV. In cells four times as large, 9 energies at charge +1 moved by a mean of 0.02 eV (about 1%), 16 at +2 by 0.10 eV (2%), and 10 at higher charges by 0.25 eV (5%), and at worst by 0.53 eV. About a tenth of charged sites have a potential that is centred away from the guest, and can be further off. VASP's r²SCAN, at the same structures, differed from 21 energies of solution by a mean of 0.04 eV (1.5%). A search twice as hard found a site over 0.1 eV lower for 16 of 81 charges, and ended that much higher for 3. Real films have rarer and deeper sites, and other defects, than a few small cells do, and their density may differ.", "film_alone": {"atoms_in_a_cell": {"Si": 30, "C": 10, "O": 55, "H": 30}, "density_g_per_cm3": 1.79, "r²SCAN_permittivity_at_Γ_as_a_median_of_three_cells": {"static": 3.27, "optical": 2.07}, "gap_at_Γ_eV": {"r²SCAN": 6.36, "r²SCAN+rVV10": 6.22, "PBEsol": 5.68, "HSE06": 7.25, "DD-PBE0": 10.12}}, "definitions": "An energy of solution is that of moving one atom from its own crystal (hcp Ti, relaxed in each semilocal method on a dense mesh), or from the vacuum, to the lowest site found in a cell. Any electrons go to or from the middle of that method's gap. A real contact sets another Fermi level, and each eV higher adds the charge × 1 eV, so a negative energy needn't mean that the metal dissolves. A charge is the whole cell's, and needn't be the guest's oxidation state. Its images are corrected by Kumagai and Oba's scheme. Charges from 0 to +2 were tried. A learned potential relaxed over 100 starts in a cell, in its voids and its bonds, and at each charge r²SCAN relaxed the lowest few and some others. In cell 1 r²SCAN also started from low sites found there for Cu, Rh and Y. The guest replaces no atom, so a slow reaction with the film could end lower. A charge has values only if r²SCAN leaves no loose electron, hole or spin in the film in at least half of the cells, though the film's own bonds may take up or give a pair of electrons. A level under 0 or over the gap lies in a band. Two of the film's atoms count as bonded up to 0.33 Å over their covalent radii's sum, unless both are Si, Ge, B or P and they share two or more N, O or C neighbours. A bond is listed as broken or made only if their distance also changes by over 0.5 Å, and a metal's contacts with metals, Si or Ge aren't listed.", "stablest_charge_at_mid-gap": {"r²SCAN": "+1", "r²SCAN+rVV10": "+1", "PBEsol": "+1", "HSE06": "+1", "DD-PBE0": "+2"}, "its_mean_energy_of_solution_eV": {"from_its_crystal": {"r²SCAN": 1.42, "r²SCAN+rVV10": 1.32, "PBEsol": 1.7}, "from_the_free_atom": {"r²SCAN": -3.23, "r²SCAN+rVV10": -3.56, "PBEsol": -4.12, "HSE06": -3.27, "DD-PBE0": -3.79}}, "references'_moments_μB": {"the_free_atom": {"r²SCAN": 4.0, "r²SCAN+rVV10": 4.0, "PBEsol": 4.0, "HSE06": 2.0, "DD-PBE0": 2.0}}, "mean_charge_levels_over_the_valence_edge_eV": {"r²SCAN": {"+2/+1": 2.7, "+1/0": 3.91}, "r²SCAN+rVV10": {"+2/+1": 2.73, "+1/0": 3.89}, "PBEsol": {"+2/+1": 1.97, "+1/0": 3.71}, "HSE06": {"+2/+1": 3.54, "+1/0": 4.66}, "DD-PBE0": {"+2/+1": 5.85, "+1/0": 6.32}}, "methods_agree_on": {"the_stablest_charge": false, "the_sign_from_its_crystal": true, "the_sign_from_the_free_atom": true}, "by_charge": {"0": {"mean_from_its_crystal_eV": {"r²SCAN": 2.14, "r²SCAN+rVV10": 2.1, "PBEsol": 2.57}, "mean_from_the_free_atom_eV": {"r²SCAN": -2.5, "r²SCAN+rVV10": -2.77, "PBEsol": -3.26, "HSE06": -2.23, "DD-PBE0": -1.75}, "r²SCAN_lowest_sites": {"cell 1": {"from_its_crystal_eV": 1.93, "the_same_in_VASP_6.6.1_eV": 1.93, "film's_bonds_changed": {"broken": {"Si–O": 2}}, "neighbours_Å": "O 1.82, O 1.85, O 2.30, Si 2.42, O 2.48", "guest's_Bader_charge_e": 1.73, "cell's_moment_μB": 0.0, "guest's_Hirshfeld_moment_μB": 0.38, "highest_filled_level": {"over_the_film's_valence_edge_eV": 4.13, "share_on_the_guest": 0.29}, "lowest_empty_level": {"over_the_film's_valence_edge_eV": 5.35, "share_on_the_guest": 0.72}, "atoms_within_3.6_Å_of_the_guest_xyz": "O -1.32 1.23 0.27; O 1.39 0.99 -0.70; O 1.43 -0.94 1.53; Si -1.23 -1.30 -1.63; O 1.50 -1.83 -0.76; Si 2.15 -2.16 0.68; Si -1.83 2.60 -0.42; Si 2.14 1.58 -1.97; Si 2.05 -0.02 2.75; O -0.25 -2.28 -2.61"}, "cell 2": {"from_its_crystal_eV": 2.13, "film's_bonds_changed": {"broken": {"Si–O": 1}}, "neighbours_Å": "O 1.95, O 2.12, O 2.16, O 2.29, O 2.53", "guest's_Bader_charge_e": 1.56, "cell's_moment_μB": 2.0, "guest's_Hirshfeld_moment_μB": 1.73, "highest_filled_level": {"over_the_film's_valence_edge_eV": 4.66, "share_on_the_guest": 0.82}, "atoms_within_3.6_Å_of_the_guest_xyz": "O 0.09 -1.44 -1.31; O -1.31 1.50 -0.72; O 1.16 1.65 -0.78; O 0.69 -0.65 2.08; O -1.56 -1.48 1.33; Si -0.33 -1.95 2.31; Si -0.17 2.73 -1.40; Si 0.79 -1.60 -2.73; O -3.28 0.32 0.45; Si -2.95 1.50 -0.62; Si -2.90 -0.61 1.70; Si 2.72 1.71 -1.26; Si 1.95 -0.07 2.99; O 3.32 0.21 -1.32"}, "cell 3": {"from_its_crystal_eV": 2.37, "film's_bonds_changed": {"broken": {"Si–O": 1}}, "neighbours_Å": "O 1.97, O 2.20, O 2.24, O 2.43, Si 2.53, O 2.80", "guest's_Bader_charge_e": 1.42, "cell's_moment_μB": 2.0, "guest's_Hirshfeld_moment_μB": 1.62, "highest_filled_level": {"over_the_film's_valence_edge_eV": 4.73, "share_on_the_guest": 0.76}, "lowest_empty_level": {"over_the_film's_valence_edge_eV": 6.01, "share_on_the_guest": 0.72}, "atoms_within_3.6_Å_of_the_guest_xyz": "O 1.94 -0.34 -0.11; O -0.85 1.93 0.61; O 0.32 -2.16 0.52; O -2.07 -1.21 0.36; Si -0.25 -0.22 -2.51; Si 1.95 -1.88 0.24; O 0.80 1.18 2.41; Si -1.25 -2.63 0.58; Si 0.06 2.50 1.86; Si -2.30 2.25 -0.14; O 1.14 -0.84 -3.18; O -3.29 1.10 0.37; O -2.08 2.23 -1.71; Si -3.45 -0.44 0.87"}}}, "+1": {"mean_from_its_crystal_eV": {"r²SCAN": 1.42, "r²SCAN+rVV10": 1.32, "PBEsol": 1.7}, "mean_from_the_free_atom_eV": {"r²SCAN": -3.23, "r²SCAN+rVV10": -3.56, "PBEsol": -4.12, "HSE06": -3.27, "DD-PBE0": -3.0}, "r²SCAN_lowest_sites": {"cell 1": {"from_its_crystal_eV": 1.43, "the_same_in_VASP_6.6.1_eV": 1.44, "charge_correction_in_that_eV": 0.48, "film's_bonds_changed": {"broken": {"Si–O": 1}}, "neighbours_Å": "O 1.78, O 2.18, O 2.24, O 2.27, Si 2.65", "guest's_Bader_charge_e": 1.72, "cell's_moment_μB": 1.0, "guest's_Hirshfeld_moment_μB": 0.92, "highest_filled_level": {"over_the_film's_valence_edge_eV": 1.74, "share_on_the_guest": 0.85}, "lowest_empty_level": {"over_the_film's_valence_edge_eV": 3.53, "share_on_the_guest": 0.79}, "atoms_within_3.6_Å_of_the_guest_xyz": "O 1.19 1.14 0.67; O -1.60 0.77 1.27; O -0.30 -0.53 -2.16; O -1.44 1.35 -1.13; Si 1.12 -2.14 1.08; Si -2.24 1.86 0.19; Si -0.98 0.93 -2.65; Si 1.37 2.13 1.98; Si -1.26 0.94 2.92; O 0.09 1.81 2.97; O 2.29 -2.69 0.02; O 2.03 -1.69 2.40; Si -0.25 -2.04 -2.95"}, "cell 2": {"from_its_crystal_eV": 1.34, "charge_correction_in_that_eV": 0.46, "film's_bonds_changed": {"broken": {"Si–O": 1}}, "neighbours_Å": "O 1.78, O 2.01, O 2.06, O 2.20, O 2.26", "guest's_Bader_charge_e": 2.01, "cell's_moment_μB": 1.0, "guest's_Hirshfeld_moment_μB": 0.91, "highest_filled_level": {"over_the_film's_valence_edge_eV": 1.67, "share_on_the_guest": 0.59}, "lowest_empty_level": {"over_the_film's_valence_edge_eV": 3.26, "share_on_the_guest": 0.79}, "atoms_within_3.6_Å_of_the_guest_xyz": "O 0.21 -1.16 -1.34; O -1.24 1.48 -0.55; O 1.22 1.54 -0.60; O 0.76 -0.43 2.02; O -1.46 -1.13 1.31; Si -0.28 -1.72 2.34; Si -0.07 2.74 -1.25; Si 0.90 -1.44 -2.81; Si -2.91 1.62 -0.56; Si -2.90 -0.42 1.77; O -3.35 0.54 0.57; Si 2.80 1.70 -1.11; O 0.33 -3.06 1.73; O -0.18 2.19 -2.81"}, "cell 3": {"from_its_crystal_eV": 1.47, "charge_correction_in_that_eV": 0.49, "film's_bonds_changed": {"broken": {"Si–O": 1}}, "neighbours_Å": "O 1.82, O 2.12, O 2.23, O 2.23, Si 2.57, O 2.84", "guest's_Bader_charge_e": 1.73, "cell's_moment_μB": 1.0, "guest's_Hirshfeld_moment_μB": 0.89, "highest_filled_level": {"over_the_film's_valence_edge_eV": 1.84, "share_on_the_guest": 0.83}, "lowest_empty_level": {"over_the_film's_valence_edge_eV": 3.55, "share_on_the_guest": 0.78}, "atoms_within_3.6_Å_of_the_guest_xyz": "O 1.79 -0.28 -0.09; O -0.75 1.89 0.63; O -1.92 -1.03 0.48; O 0.32 -2.18 0.38; Si -0.10 -0.23 -2.56; Si 1.95 -1.88 0.22; O 0.86 1.15 2.46; Si -1.27 -2.58 0.60; Si 0.15 2.49 1.90; Si -2.22 2.27 -0.09; O -1.96 1.93 -1.62; O 1.30 -0.88 -3.12; O -3.24 1.21 0.57; Si -3.39 -0.34 1.00; O -0.19 1.24 -3.35"}}}, "+2": {"mean_from_its_crystal_eV": {"r²SCAN": 1.89, "r²SCAN+rVV10": 1.7, "PBEsol": 2.57}, "mean_from_the_free_atom_eV": {"r²SCAN": -2.75, "r²SCAN+rVV10": -3.17, "PBEsol": -3.25, "HSE06": -3.18, "DD-PBE0": -3.79}, "r²SCAN_lowest_sites": {"cell 1": {"from_its_crystal_eV": 2.02, "the_same_in_VASP_6.6.1_eV": 2.08, "charge_correction_in_that_eV": 1.86, "film's_bonds_changed": "none", "neighbours_Å": "O 2.21, O 2.22, O 2.23, O 2.28, H 2.31, O 2.32", "guest's_Bader_charge_e": 1.61, "cell's_moment_μB": 2.0, "guest's_Hirshfeld_moment_μB": 1.74, "highest_filled_level": {"over_the_film's_valence_edge_eV": 0.89, "share_on_the_guest": 0.83}, "lowest_empty_level": {"over_the_film's_valence_edge_eV": 2.63, "share_on_the_guest": 0.8}, "atoms_within_3.6_Å_of_the_guest_xyz": "O -1.65 -1.19 -0.87; O -0.82 1.79 1.02; O 1.98 0.65 0.77; O -0.42 1.75 -1.40; H 0.49 -2.26 0.10; O -1.41 -0.96 1.57; C 1.21 -2.18 0.93; Si 2.58 -0.92 0.92; Si -2.59 -1.36 0.49; Si -1.18 2.71 -0.32; H 0.69 -2.30 1.87; O -0.01 0.52 3.14; O 0.82 0.43 -3.13; Si -0.24 2.02 2.56; Si -1.09 -0.68 3.18; Si -1.96 -1.40 -2.50; O 1.88 -1.83 -2.33; Si 0.10 1.87 -3.01; Si 2.43 2.21 1.36"}, "cell 2": {"from_its_crystal_eV": 1.58, "charge_correction_in_that_eV": 1.85, "film's_bonds_changed": "none", "neighbours_Å": "O 2.18, O 2.19, O 2.23, O 2.28, O 2.28, O 2.48", "guest's_Bader_charge_e": 1.61, "cell's_moment_μB": 2.0, "guest's_Hirshfeld_moment_μB": 1.75, "highest_filled_level": {"over_the_film's_valence_edge_eV": 1.07, "share_on_the_guest": 0.85}, "lowest_empty_level": {"over_the_film's_valence_edge_eV": 2.47, "share_on_the_guest": 0.82}, "atoms_within_3.6_Å_of_the_guest_xyz": "O -1.59 -1.30 0.72; O 1.61 0.30 -1.45; O 0.58 0.68 2.04; O 1.18 -1.90 -0.45; O -1.28 -0.82 -1.70; O -1.07 2.08 0.83; Si -2.52 -1.28 -0.68; Si 2.47 -1.13 -1.18; Si 0.12 2.28 1.92; Si -1.10 -2.43 1.90; Si 1.29 1.26 -2.79; O -0.26 -1.58 3.00; Si 0.51 -0.25 3.44; O -0.04 0.64 -3.46; Si -0.90 -0.73 -3.33"}, "cell 3": {"from_its_crystal_eV": 2.08, "charge_correction_in_that_eV": 1.91, "film's_bonds_changed": "none", "neighbours_Å": "O 2.18, O 2.23, O 2.26, O 2.34, O 2.36, O 2.44", "guest's_Bader_charge_e": 1.61, "cell's_moment_μB": 2.0, "guest's_Hirshfeld_moment_μB": 1.75, "highest_filled_level": {"over_the_film's_valence_edge_eV": 0.76, "share_on_the_guest": 0.85}, "lowest_empty_level": {"over_the_film's_valence_edge_eV": 2.7, "share_on_the_guest": 0.82}, "atoms_within_3.6_Å_of_the_guest_xyz": "O 0.99 1.58 1.12; O -0.80 2.03 -0.46; O 2.12 -0.53 -0.60; O 0.21 -1.99 -1.22; O -2.03 -0.85 -0.87; O 0.13 -1.39 2.00; Si 1.50 -1.26 -1.94; O 0.81 -0.06 -2.79; Si -1.39 -2.38 -1.01; Si 0.17 2.89 0.56; O -1.46 -2.97 0.51; Si 2.22 1.30 2.22; Si -0.39 -2.96 1.72; Si -2.06 2.41 -1.52; H -2.98 0.33 1.85; Si -3.49 -0.09 -0.52"}}}}, "doubts": ["The cells are too small for a higher charge, which may be stabler.", "Some of these results are doubtful; see the notes after them."], "notes_on_the_results": {"doubts": ["At charge 0 in cell 1, the state in r²SCAN, HSE06 and DD-PBE0 has opposite spins on different atoms, but the structure was found without spin.", "At charge 0, the cells' sites rank quite differently in DD-PBE0 than in r²SCAN, so the mean there is probably too high, and its levels unsure."]}, "run_times": ["relaxations with a learned potential, and not DFT, 18 runs (126 atoms): 3 to 22 s each on one shared H100.", "relaxations at each charge, in r²SCAN at the searches' cutoff, in our DFT code, 3 runs (126 atoms): 152 to 164 s each on one H100.", "relaxations at each charge, in r²SCAN at the searches' cutoff, in our DFT code, 3 runs (126 atoms): 546 to 1,147 s each on 4 vCPUs (AMD EPYC).", "relaxations of the film with the guest taken out, in r²SCAN at the searches' cutoff, in our DFT code, 4 runs (125 atoms): 185 to 486 s each on 4 vCPUs (AMD EPYC, AMD EPYC 9755, Intel Xeon).", "single points in r²SCAN, then r²SCAN+rVV10, then PBEsol, with the search for lower states, in our DFT code, 12 runs (125 to 126 atoms): 50 to 351 s each on 8 vCPUs (AMD EPYC, AMD EPYC 9755, Intel Xeon).", "single points in HSE06, then DD-PBE0, with the search for lower states, in our DFT code, 3 runs (125 atoms): 14 to 23 s each on one H200.", "single points in HSE06, then DD-PBE0, with the search for lower states, in our DFT code, 9 runs (126 atoms): 32 to 58 s each on one H100.", "the free atom in r²SCAN, in our DFT code (1 atoms): 245 s on 8 vCPUs (AMD EPYC).", "the free atom in r²SCAN+rVV10, in our DFT code (1 atoms): 95 s on 8 vCPUs (AMD EPYC).", "the free atom in PBEsol, in our DFT code (1 atoms): 60 s on 8 vCPUs (AMD EPYC).", "the free atom in HSE06, in our DFT code (1 atoms): 80 s on 8 vCPUs (AMD EPYC).", "the free atom in DD-PBE0, in our DFT code (1 atoms): 191 s on 8 vCPUs (AMD EPYC).", "the guest's own crystal, relaxed in r²SCAN, in our DFT code (2 atoms): 14 s on 8 vCPUs (AMD EPYC).", "the guest's own crystal, relaxed in r²SCAN+rVV10, in our DFT code (2 atoms): 18 s on 8 vCPUs (AMD EPYC).", "the guest's own crystal, relaxed in PBEsol, in our DFT code (2 atoms): 10 s on 8 vCPUs (AMD EPYC)."]}